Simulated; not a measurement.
{"formula": "CaLa2Au3", "space_group": "Cmmm", "property": "Mössbauer parameters", "of": {"nucleus": "197Au"}, "method": {"name": "r²SCAN", "program": "dft", "known_error": "Those of linear gold(I) were 11 to 38% too small, and those of square-planar gold(III) up to 1.9 mm/s off, most of all where the measured one is near zero."}, "notes": ["Spin–orbit coupling is left out, which can move the gradients at and beside Au. In our tests it moved some heavy elements' by next to nothing, and Bi's in Bi₂Se₃ by over half.", "The line was fitted to shifts from −1.47 to +2.45 mm/s, so one outside that range may be further off."], "values": {"sites": {"Au1": {"isomer_shift_mm_per_s": null, "quadrupole_splitting_mm_per_s": 1.28, "Vzz_1e21_V_per_m2": 11.6, "asymmetry": 0.47, "Vzz_axis": "along b"}, "Au2": {"isomer_shift_mm_per_s": null, "quadrupole_splitting_mm_per_s": -0.65, "Vzz_1e21_V_per_m2": -6.15, "asymmetry": 0.01, "Vzz_axis": "along b"}}}, "structure": {"cell": {"a": 5.26, "b": 15.951, "c": 3.705}, "sites": [["Ca", "2a", 0, 0, 0], ["La", "4i", 0, 0.3389, 0], ["Au", "2c", 0.5, 0, 0.5], ["Au", "4j", 0, 0.1732, 0.5]], "relaxed_in": "r²SCAN", "starting_structure": "a calculated one from the Alexandria database"}, "ground_state": {"method": "r²SCAN", "program": "dft", "energy_above_hull_meV_per_atom": 47, "magnetic_order": "none"}, "notes_on_the_results": {"notes": ["The parameters are for atoms at rest. Velocities are for the γ ray of 77.3 keV. The splitting has the sign of eQVzz, for the ground level's tabulated quadrupole moment Q of +547 mb (Stone, IAEA, INDC(NDS)-0833, 2021). A site's number counts its element's sites in the structure's order.", "At Au1 the isomer shift comes out as +7.12 mm/s.", "At Au2 the isomer shift comes out as +6.65 mm/s.", "By Löwdin's projections in the DFT code, Au1's d orbitals hold 9.63 electrons, and dxy + dx²−y² − (dxz + dyz)/2 − dz² is +0.04, with z along the axis of Vzz; Au2's d orbitals hold 9.62 electrons, and dxy + dx²−y² − (dxz + dyz)/2 − dz² is −0.02, with z along the axis of Vzz. These counts move charge from anions to cations, so they compare only between sites with like neighbours, and to about 0.03 electron. A positive imbalance makes Vzz more positive, but uneven p orbitals, which aren't counted, often outweigh it.", "The isomer shift is against a source in Pt, from the density at the nucleus by a straight line that is fitted to the measured shifts of 12 sites. It misses those by nearly a fifth of their range, so the shift isn't given as a value."]}, "run_times": {"this_property": ["r²SCAN single point with electric field gradients (6 atoms, 2,688 k-points): 94 s on 4 vCPUs (Intel Xeon).", "r²SCAN single point with electric field gradients on a coarser k-mesh as a check (6 atoms, 1,188 k-points): 41 s on 4 vCPUs (Intel Xeon).", "r²SCAN single point (6 atoms, 560 k-points): 22 s on 4 vCPUs (AMD EPYC).", "Together these used 10 vCPU-minutes."]}}